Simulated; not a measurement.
{"formula": "KIO4", "space_group": "I4_1/a", "property": "relaxed structure and ground state", "method": {"name": "r²SCAN+D3", "program": "dft", "in_general": "The crystal is relaxed with density functional theory in a plane-wave PAW code, using r²SCAN+D3, with spin. That is r²SCAN, a meta-GGA functional, with the D3(BJ) correction for dispersion forces. DFT starts from a learned potential's guess (PET-MAD or PET-OMat) where that lies near the starting structure, and from the starting structure too where the guess goes far. A few collinear magnetic orders are tried wherever a moment survives, and the relaxation keeps the starting symmetry unless such an order lowers it. All this is at 0 K, for perfectly ordered crystals, without zero-point energy, spin–orbit coupling or a Hubbard U. D3 adds an attraction between pairs of atoms, whose strength goes by their elements and their numbers of neighbours. It is used with Becke–Johnson damping and without its three-body term. D4 has one, but its pair terms differ too, since they depend on charges and have other fitted numbers. In the binding between layers, chains or molecules, that difference outweighed the triples in about half of 38 crystals that we compared. For some elements the pairs' strength can change abruptly with the number of neighbours, which put steps of up to 75 meV per atom in the energies of their measured crystals as we scaled the cells. Such steps turned up with Cr, Mn, Fe, Co, Ni, Ge, Mo, Tc, Ru, Pd, In, Sn, W, Re, Tl and Pb, though seldom with some of them."}, "values": {"volume_Å3_per_atom": 16.74, "density_g_per_cm3": 3.8, "formation_energy_eV_per_atom": -0.794, "band_gap_eV": 3.14, "least_direct_gap_eV": 3.15, "magnetic_order": "none"}, "structure": {"origin_choice": 2, "cell": {"a": 5.7, "c": 12.369}, "sites": [["K", "4a", 0, 0.25, 0.125], ["I", "4b", 0, 0.25, 0.625], ["O", "16f", 0.1352, 0.03, 0.7051]], "relaxed_in": "r²SCAN+D3", "starting_structure": "a calculated one from the Materials Project", "before_relaxation": {"space_group": "I4_1/a", "origin_choice": 2, "cell": {"a": 5.732, "c": 12.448}, "sites": [["K", "4a", 0, 0.25, 0.125], ["I", "4b", 0, 0.25, 0.625], ["O", "16f", 0.1337, 0.0309, 0.7048]]}}, "notes_on_the_results": {"notes": ["Relaxed KIO₄: space group I4_1/a, 12 atoms in the primitive cell, 16.74 Å³ per atom, 3.80 g/cm³", "Neighbours: K has 8 O (4 at 2.75 and 4 at 2.80 Å) [KO₈ triangular dodecahedron]. I has 4 O at 1.77 Å [IO₄ tetrahedron]. O has 1 I at 1.77 Å and 2 K at 2.75 and 2.80 Å.", "Formation energy: −0.794 eV per atom, from bcc K (space group Im-3m), solid I₂ (space group Cmce) and O₂ molecules.", "Magnetism: no moments survive from a start with parallel spins.", "Band gap (r²SCAN+D3): 3.14 eV, indirect, from a point near k = (0.13, 0.15, 0) to Γ. At their nearest, the two edges' k-points lie 0.22 Å⁻¹ apart. The least direct gap is 3.15 eV, at Γ. Here k is in the reciprocal axes of the conventional cell."]}, "run_times": {"this_calculation": ["r²SCAN+D3 single point, 2 runs (12 atoms): 8 s (200 k-points) and 29 s (4×4×4 k-mesh, spin-polarised) on 4 vCPUs (Intel Xeon).", "r²SCAN+D3 relaxation (12 atoms, 4×4×4 k-mesh, 5 steps): 29 s on 4 vCPUs (Intel Xeon).", "r²SCAN+D3 single point with band energies, 2 runs (12 atoms, 4×4×4 k-mesh): 7 s (bands at 13 k-points) and 11 s (bands at 45 k-points) on 4 vCPUs (Intel Xeon).", "s-dftd3, D3 dispersion energies at several volumes (12 atoms): 1 s on 4 vCPUs (AMD EPYC).", "Together these used 5.7 vCPU-minutes."]}}